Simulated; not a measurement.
{"formula": "Cs2Rb4ZnFeO5", "space_group": "Cm", "property": "relaxed structure and formation energy", "method": {"name": "r²SCAN+U (U = 2.5 eV on Fe)", "program": "dft", "known_error": "On oxides and halides with a U in our tests, it missed measured formation enthalpies by 0.03 eV per atom and volumes by 1% on average. Its competing phases and elements may have used any of our builds. Put on one zero, their energies agreed within 0.13 meV per atom in nine of ten, but about one magnetic run in fifty ended in another state."}, "notes": ["The hull is built from a list of measured and predicted phases of these elements, in the same method. Most of those were relaxed by a learned potential and then loosely by DFT, which in a few left the potential's cell as it was.", "The energies of the metals with a U, and of O₂, F₂ and Cl₂, each have a shift that is fitted to measured formation enthalpies.", "A label such as Cs1 counts that element's sites, in the structure's order.", "Our list of phases has no other structure of this formula, so none was compared.", "Its gap is called direct or indirect in the zone of the magnetic cell, which is twice as large as the crystal's primitive cell and folds its bands.", "In our tests on oxides, the gap in r²SCAN with a U missed measured ones by 0.5 eV on average, and was about as often too wide as too narrow.", "r²SCAN+U can choose the wrong magnetic order, or give one to a crystal that really has none."], "caution": "Some of these results are doubtful; see the notes after them.", "values": {"formation_energy_eV_per_atom": -1.444, "energy_above_hull_meV_per_atom": 0, "band_gap_eV": 1.94, "gap_is_direct": false, "least_direct_gap_eV": 1.97, "density_g_per_cm3": 4.47, "volume_Å3_per_atom": 23.12, "magnetic_order": "antiferromagnetic", "kind_of_order_is_decided_in_this_method": true, "net_moment_μB_per_formula_unit": 0.0, "dimensions_of_bonding": 3, "is_polar": true, "nearest_neighbours_Å": {"Fe–O": 1.87, "Zn–O": 1.87, "Rb–O": 2.74, "Cs–O": 3.09}, "neighbours": {"Cs1": "5 O (2 at 3.09, 1 at 3.25 and 2 at 3.39 Å) and 1 Zn at 3.36 Å", "Cs2": "5 O (2 at 3.09, 1 at 3.27 and 2 at 3.44 Å) and 1 Fe at 3.40 Å", "Rb1": "5 O at 2.82 to 3.10 Å", "Rb2": "4 O at 2.74 to 2.87 Å [RbO₄, with angles of 99, 102, 106 and 140°]", "Zn": "3 O (2 at 1.87 and 1 at 1.93 Å) [ZnO₃ trigonal plane]", "Fe": "3 O (2 at 1.87 and 1 at 1.91 Å) [FeO₃ trigonal plane]", "O1": "1 Fe at 1.91 Å, 1 Zn at 1.93 Å (Fe–O–Zn 178°), 2 Rb at 2.82 Å and 2 Cs at 3.25 and 3.27 Å", "O2": "1 Zn at 1.87 Å, 4 Rb at 2.74 to 2.99 Å and 2 Cs at 3.09 and 3.44 Å", "O3": "1 Fe at 1.87 Å, 4 Rb at 2.75 to 3.10 Å and 2 Cs at 3.09 and 3.39 Å"}, "shortest_distances_of_other_pairs_Å": {"Rb–Zn": 3.4, "Rb–Fe": 3.43, "Rb–Rb": 3.5, "Cs–Cs": 3.66, "Cs–Rb": 3.8, "Zn–Fe": 3.84}, "lowest_mixture_of_other_formulas": [{"formula": "Cs2Rb4Zn2O5", "space_group": "C2/m", "share_of_atoms": 0.5, "formation_energy_eV_per_atom": -1.436, "structure_is_from": "OQMD"}, {"formula": "Cs4Rb2Fe2O5", "space_group": "C2/m", "share_of_atoms": 0.25, "formation_energy_eV_per_atom": -1.448, "structure_is_from": "the Materials Project"}, {"formula": "Rb6Fe2O5", "space_group": "Cm", "share_of_atoms": 0.25, "formation_energy_eV_per_atom": -1.438, "structure_is_from": "the Materials Project"}], "energy_above_that_mixture_meV_per_atom": -4}, "structure": {"cell": {"a": 7.142, "b": 11.977, "c": 7.031, "beta": 91.63}, "sites": [["Cs", "2a", 0, 0, 0], ["Cs", "2a", 0.3244, 0, 0.6055], ["Rb", "4b", 0.1532, 0.2643, 0.3022], ["Rb", "4b", 0.1616, 0.281, 0.8051], ["Zn", "2a", 0.4598, 0, 0.1139], ["Fe", "2a", 0.8576, 0, 0.493], ["O", "2a", 0.6631, 0, 0.3016], ["O", "4b", 0.3644, 0.1382, 0.0343], ["O", "4b", 0.4568, 0.3639, 0.5777]], "relaxed_in": "r²SCAN+U (U = 2.5 eV on Fe)", "before_relaxation": {"source": "a calculated one from the Open Quantum Materials Database", "space_group": "Cm", "cell": {"a": 7.136, "b": 11.954, "c": 7.005, "beta": 91.32}, "sites": [["Cs", "2a", 0, 0, 0], ["Cs", "2a", 0.3252, 0, 0.6067], ["Rb", "4b", 0.1564, 0.2639, 0.2961], ["Rb", "4b", 0.1628, 0.2831, 0.7954], ["Zn", "2a", 0.4572, 0, 0.1124], ["Fe", "2a", 0.8583, 0, 0.4902], ["O", "2a", 0.6472, 0, 0.3174], ["O", "4b", 0.3631, 0.1394, 0.0242], ["O", "4b", 0.462, 0.363, 0.5694]]}}, "notes_on_the_results": {"notes": ["DFT reaches this structure both by itself and after a learned potential has taken the relaxation's first steps. No distortion of lower symmetry was looked for, except any that an order of spins or orbitals brings, so the crystal may be unstable against one.", "The lowest orders that were compared lie within 1 meV per magnetic atom of each other, so in this method the crystal would order only below about 10 K, if at all, unless other pairs of spins couple more strongly.", "Through its 3 O, Zn shares a corner with 1 Fe. Through its 3 O, Fe shares a corner with 1 Zn. That count leaves out Cs and Rb.", "The formation energy is relative to bcc Cs, bcc Rb, hcp Zn, Fe's fitted energy and O₂'s fitted energy.", "Occupations of the d shells' natural orbitals, out of 1 for each spin, with U = 2.5 eV on Fe: Fe, majority 1.00 × 2, 0.99 × 2, 0.95 and minority 0.82, 0.18, 0.17, 0.08, 0.06.", "The electrons with a U may settle in several states, and this is the lowest that a search found in this cell."]}, "run_times": {"relaxation_and_ground_state": ["The learned potential PET-OMat, first guess at the structure, which DFT may not use (13 atoms): 9 s on 4 vCPUs (AMD EPYC).", "r²SCAN+U single point, 10 runs (13 atoms): from 16 s (32 k-points, light settings) to 44 s (32 k-points, spin-polarised) on 4 vCPUs (Intel Xeon), summing to 5.7 min.", "r²SCAN+U single point, 9 runs (spin-polarised): from 13 s (26 atoms, 16 k-points, light settings) to 66 s (26 atoms, 64 k-points) on 16 vCPUs (Intel Xeon), summing to 3.4 min.", "r²SCAN+U search for the lowest filling of the orbitals, 3 runs (spin-polarised, light settings): from 22 s (13 atoms, 8 k-points) to 42 s (26 atoms, 6 k-points) on 4 vCPUs (Intel Xeon), summing to 88 s.", "r²SCAN+U relaxation, 2 runs (13 atoms, spin-polarised): 26 s (3×3×3 k-mesh, 5 steps) and 32 s (32 k-points, 6 steps) on 16 vCPUs (Intel Xeon).", "r²SCAN+U single point with band energies, 2 runs (26 atoms, 64 k-points, spin-polarised): 2.0 min (bands at 22 k-points) and 2.4 min (bands at 77 k-points) on 16 vCPUs (Intel Xeon).", "Together these used 2.8 vCPU-hours."]}}